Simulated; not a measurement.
{"formula": "SmScO3", "space_group": "Pnma", "property": "the elastic constants, and the bulk, shear and Young's moduli, in a hybrid", "method": {"name": "small strains in a hybrid, starting from the crystal as relaxed in r²SCANh", "program": "dft", "run_in": "r²SCANh", "as_run": ["The DFT code strained the relaxed crystal in r²SCANh. Its stresses are corrected for a coarse k-mesh by runs of r²SCAN."], "in_general": "The crystal is strained slightly along each independent direction, in the hybrid that relaxed it and its own magnetic order. Each cell's atoms are relaxed on a coarse k-mesh, and r²SCAN's change of stress on a fine one corrects for that, except in a magnetic or correlated insulator, or where a strain nearly closes r²SCAN's gap. The moduli are Hill's means at 0 K. The DFT code relaxes the crystal and each strained cell's atoms, and gives the stresses. Our own scripts combine them and fit the constants.", "caveats": ["Our PAW files hold the 4f electrons of Sm in the core, as those of a trivalent ion, so its 4f moments and levels are left out unless a method treats that shell by name."]}, "notes": ["The DFT code strained the relaxed crystal in r²SCANh. Its stresses are corrected for a coarse k-mesh by runs of r²SCAN."], "values": {"bulk_modulus_in_GPa": 181, "shear_modulus_in_GPa": 92, "Young's_modulus_in_GPa": 236}, "structure": {"cell": {"a": 5.762, "b": 7.953, "c": 5.506}, "sites": [["Sm", "4c", 0.0599, 0.25, 0.4826], ["Sc", "4a", 0, 0, 0], ["O", "4c", 0.454, 0.25, 0.6165], ["O", "8d", 0.1973, 0.5611, 0.6954]], "relaxed_in": "r²SCANh", "starting_structure": "a measured one from the Crystallography Open Database"}, "notes_on_the_results": {"notes": ["Elastic constants in GPa (atoms relaxed under strains of about 1%, x along a and y in the plane of a and b): C₁₁ = 321, C₁₂ = 124, C₁₃ = 134, C₂₂ = 263, C₂₃ = 117, C₃₃ = 305, C₄₄ = 90.9, C₅₅ = 88.9, C₆₆ = 111.", "A polycrystal, by Hill's mean: bulk modulus 181 GPa, shear modulus 91.9 GPa, Young's modulus 236 GPa, Poisson's ratio 0.28.", "Held at the hybrid's lattice and not its own, and with its atoms relaxed, r²SCAN gives a bulk modulus of 181 GPa and a shear modulus of 90.3 GPa."]}, "run_times": {"this_calculation": ["r²SCAN relaxation in a fixed cell for the elastic constants, 7 runs (20 atoms, 72 k-points): from 9 s to 36 s (both of those: 4 steps) on 16 vCPUs, summing to 2.3 min.", "r²SCANh relaxation in a fixed cell for the elastic constants, 6 runs (20 atoms, 18 k-points): from 96 s (2 steps) to 2.9 min (4 steps) on 16 vCPUs (AMD EPYC), summing to 12 min.", "r²SCAN single point for the elastic constants, 12 runs (20 atoms): from 5 s (18 k-points) to 11 s (72 k-points) on 4 vCPUs (AMD EPYC), summing to 92 s.", "Together these used 4.0 vCPU-hours."]}}